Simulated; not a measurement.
{"formula": "BaGeO3", "space_group": "P2_12_12_1", "property": "point defect", "of": {"defect": "F on O's site", "site": ["O", "4a", 0.2368, 0.1026, 0.5884]}, "method": {"name": "HSE06 supercell at one k-point, with the atoms held where r²SCAN left them after a search in PBEsol, and corrected for its size", "program": "VASP 6.6.1, with our DFT code for the band gap and the permittivities, and pydefect 0.10.1 for the correction", "known_error": "Twenty donors' levels were 0.13 eV from measured ones on average, but the eight deeper than 0.1 eV were 0.3 off and the worst 1.2."}, "notes": ["Only the nearest neighbours are listed, so longer bonds may be left out.", "The remaining notes are on the crystal's structure and ground state.", "A real form can lie above another if it is made at high pressure or temperature. DFT can also misrank two forms, as r²SCAN puts rutile above anatase, and hcp Co above bcc.", "The gap in r²SCAN is typically 20 to 30% too narrow, by our tests."], "caution": "Some of these results are doubtful; see the notes after them.", "structure": {"cell": {"a": 4.625, "b": 5.735, "c": 12.875}, "sites": [["Ba", "4a", 0.2237, 0.1828, 0.3606], ["Ge", "4a", 0.1742, 0.8074, 0.5762], ["O", "4a", 0.2099, 0.2865, 0.9492], ["O", "4a", 0.2368, 0.1026, 0.5884], ["O", "4a", 0.2443, 0.6156, 0.6757]], "relaxed_in": "r²SCAN", "starting_structure": "a calculated one from the Materials Project"}, "values": {"host_band_gap_eV": 5.49, "stable_charges": [1, -1], "transition_levels": [{"charges": "+1/-1", "above_valence_band_eV": 3.76, "below_conduction_band_eV": 1.73}]}, "ground_state": {"method": "r²SCAN", "program": "our DFT code", "energy_above_hull_meV_per_atom": 15, "magnetic_order": "none"}, "notes_on_the_results": {"notes": ["Charges from +1 to −1 were calculated, in a supercell of 80 atoms whose images lie 10.9 Å apart. There, at one mean-value k-point, away from Γ, VASP relaxed eleven defect structures with PBEsol, and then, with r²SCAN, the best at each charge that the defect held. A relaxation stops, often at its first step in the second functional, once it is predicted to gain under 4 meV more in the first or 8 meV in the second, and that gain is counted. One that runs out of steps may have up to 50 meV left. The size correction (after Kumagai and Oba) uses a static permittivity of 10.2 to 11.7 by axis. Of three sites it is on the one that is lowest at a charge of +1, by 0.04 and 0.66 eV in PBEsol. Its other charges were started only there, and on another site its levels may differ.", "VASP then ran HSE06 on three of the defect's structures and on the perfect cell, with the atoms held. Those are the states that were stable in r²SCAN or might become so, and the hybrid hasn't tested any other charge. The valence-band top is the perfect cell's highest level, moved by r²SCAN's step from its k-point to the true top, and the gap of 5.5 eV is HSE06's by our DFT code.", "As the Fermi level rises through the gap, the defect's charge goes from +1 to −1. (+1/−1) lies 3.76 eV above the valence-band top and 1.73 eV below the conduction-band bottom. It takes more than one electron at once (negative U), and there the charge 0 lies 0.45 eV higher.", "Counting from the valence-band top, the study from r²SCAN's energies, in the same gap, has (+1/−1) at 3.66 eV.", "At a charge of +1, it has 1 Ge at 1.83 Å, where O had 1 Ge at 1.72 Å. At a charge of −1, it has 3 Ba at 2.48 to 2.65 Å, 2 O at 2.72 to 2.81 Å and 2 Ge at 2.80 to 2.93 Å, where O had 1 Ge at 1.72 Å and 2 Ba at 2.65 to 2.75 Å, and lies 1.3 Å off the site.", "HSE06 often makes so wide a gap too narrow, by a few tenths of an eV or, in the widest, by over 2 eV, so levels may lie further from one edge or both than is given, and one just inside the true gap may be missed.", "The remaining notes are on the crystal's structure and ground state.", "The crystal lies 15 meV per atom above another structure of this formula, one from OQMD in space group C2/c."]}, "run_times": {"this_property": ["Our DFT code, r²SCAN single point (20 atoms, 24 k-points): 19 s on 4 vCPUs (Intel Xeon 6975P-C).", "Our DFT code, HSE06 single point with band energies (20 atoms, 18 k-points, bands at 2 k-points): 2.7 min on 16 vCPUs (Intel Xeon).", "Our DFT code, r²SCAN single point with band energies (20 atoms, 64 k-points, bands at 4 k-points): 25 s on 4 vCPUs (Intel Xeon 6975P-C).", "Our DFT code, r²SCAN DFPT Γ-point phonons, permittivity and Born charges with their ground state (20 atoms, 24 k-points, further k-points of its own for the field's response): 7.3 min on 4 vCPUs (Intel Xeon Platinum 8259CL).", "pydefect, finite-size charge corrections, 12 runs: 2 to 3 s each on 4 vCPUs, summing to 31 s.", "Its runs, timed or not, include those on the perfect crystal, and the semilocal search for the defect's structures."]}}